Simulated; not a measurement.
{"formula": "ZnInGaSe4", "space_group": "I-4", "property": "surface energy and band edges", "of": {"face": "(0 0 1)", "terminations": ["In, with 2 Se at 1.41 Å beneath it as cut", "2 Se, with ZnGa at 1.44 Å beneath it as cut"]}, "method": {"name": "r²SCAN+rVV10 on a slab", "program": "dft"}, "notes": ["The cut breaks 6.5 In–Se (2.59 Å) bonds per nm², for the two new faces together.", "The slab's two sides differ, so its energy and stress are their means, and any pair of numbers is in the order of the terminations.", "The slab is bare and stoichiometric. A learned potential (PET-OMat) chose its cut.", "The remaining notes are on the crystal's structure and ground state.", "The gap in r²SCAN+rVV10 is typically 20 to 30% too narrow, by our tests."], "caution": "Some of these results are doubtful; see the notes after them.", "structure": {"cell": {"a": 5.556, "c": 11.401}, "sites": [["Zn", "2a", 0, 0, 0], ["In", "2c", 0, 0.5, 0.25], ["Ga", "2b", 0, 0, 0.5], ["Se", "8g", 0.2193, 0.2733, 0.6261]], "relaxed_in": "r²SCAN+rVV10", "starting_structure": "a calculated one, made by putting other elements into a structure from the Materials Project or the Crystallography Open Database and relaxing it with the learned potential PET-OMat", "slab": {"atoms": 56, "thickness_A": 22.8, "surface_cell": {"a": 7.86, "b": 7.86, "gamma": 90.0}}}, "values": {"mean_surface_energy_J_per_m2": null, "ionisation_energy_eV": null, "electron_affinity_eV": null}, "ground_state": {"method": "r²SCAN+rVV10", "program": "dft", "energy_above_hull_meV_per_atom": 3, "magnetic_order": "none"}, "notes_on_the_results": {"notes": ["As cut, the slab has an electric field inside, from a polar cut or from charge that passes between its sides, and it wasn't relaxed. Another termination of this face needn't have one. Such a field tilts a slab's levels, and makes its energy depend on its thickness. So its figures are unreliable, and none is given as a value."], "on_the_method": {"known_error": "None applies, since it gives no value."}}, "run_times": {"this_property": ["The learned potential PET-OMat, first guess at the structure, which DFT may not use (7 atoms): 10 s on 4 vCPUs (AMD EPYC).", "The learned potential PET-OMat, screening and relaxations of candidate slabs, 4 runs (at most 128 atoms): from 46 s (1 face) to 5.1 min (14 faces) on 16 vCPUs, summing to 8.6 min.", "r²SCAN+rVV10 single point, 24 runs: from 8 s (14 atoms, 42 k-points) to 2.9 min (56 atoms, 50 k-points, cell with vacuum) on 16 vCPUs (AMD EPYC), summing to 23 min.", "r²SCAN+rVV10 single point, 8 runs: from 8 s (7 atoms, 63 k-points) to 1.7 min (7 atoms, 1,088 k-points) on 4 vCPUs, summing to 4.1 min.", "r²SCAN+rVV10 relaxation in a fixed cell, 8 runs (6 k-points, cell with vacuum): from 30 s (28 atoms, 5 steps) to 3.3 min (84 atoms, 6 steps) on 16 vCPUs (AMD EPYC), summing to 13 min.", "r²SCAN+rVV10 single point with band energies, 4 runs (cell with vacuum): from 2.1 min (56 atoms, 8 k-points, bands at 22 k-points) to 4.7 min (84 atoms, 6 k-points, bands at 17 k-points) on 16 vCPUs, summing to 13 min.", "r²SCAN+rVV10 single point with band energies (7 atoms, 4×4×4 k-mesh, bands at 1 k-point): 7 s on 4 vCPUs (AMD EPYC).", "HSE06 single point (7 atoms, 4×4×4 k-mesh): 20 s on 16 vCPUs (AMD EPYC).", "HSE06 single point, 4 runs (cell with vacuum): from 88 s (28 atoms, 6 k-points) to 3.1 min (56 atoms, 4 k-points) on 16 vCPUs (AMD EPYC), summing to 8.8 min.", "Together these used 18 vCPU-hours.", "These runs were for 7 cuts of its faces together."]}}